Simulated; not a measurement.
{"formula": "InGaP2", "space_group": "I-42d", "property": "large polarons", "method": {"name": "r²SCAN, by Fröhlich's model and Feynman's solution of it, from the band masses, the Born charges and the vibrations at Γ", "program": "dft", "known_error": "In our tests on six simple semiconductors and halides, the electrons' coupling lay within 20% of the value that follows from measurements in five (listed by Devreese, arXiv:cond-mat/0004497) and was half of it in CuCl (whose measured phonon we took from memory), and holes, edges of d or f bands and compounds of Pb, Bi or Po weren't tested."}, "notes": ["Spin–orbit coupling is left out. Where an edge is made of the levels of In, other than s levels, it can change that carrier's mass severalfold, and the other values change with the mass.", "Masses are in electron masses, at the polar phonons' energy from each band edge, and α is the Fröhlich coupling. The model leaves out short-range forces, which can trap a carrier whatever its α.", "The remaining notes are on the crystal's structure and ground state.", "The gap in r²SCAN is typically 20 to 30% too narrow, by our tests."], "caution": "The crystal's structure or ground state is in some doubt; see the notes after the results.", "structure": {"cell": {"a": 5.691, "c": 11.277}, "sites": [["In", "4a", 0, 0, 0], ["Ga", "4b", 0, 0, 0.5], ["P", "8d", 0.2771, 0.25, 0.125]], "relaxed_in": "r²SCAN", "starting_structure": "a calculated one from the Alexandria database"}, "values": {"electron_frohlich_coupling": 0.127, "electron_polaron_binding_meV": 5.6, "electron_polaron_mass_m_e": 0.11, "hole_frohlich_coupling": 0.281, "hole_polaron_binding_meV": 12, "hole_polaron_mass_m_e": 0.49, "mean_longitudinal_polar_phonon_meV": 44}, "ground_state": {"method": "r²SCAN", "program": "dft", "energy_above_hull_meV_per_atom": 12, "magnetic_order": "none"}, "notes_on_the_results": {"notes": ["ε∞ is 9.62 and ε₀ is 12.2, and 1/ε∞ − 1/ε₀, as a mean over directions, is 0.0222. The longitudinal polar modes that screen most lie at about 45 meV.", "Electrons, at Γ: the conductivity mass is 0.11, and α uses ⟨√m⟩² = 0.10. Summed over the polar modes, α is 0.13, and with a mean phonon of 44 meV the length √(ħ/2mω) is 28.8 Å. The polaron is bound by 5.6 meV, and its mass is 0.11.", "Holes, at Γ: the conductivity mass is 0.47, and α uses ⟨√m⟩² = 0.51, over 3 bands. Summed over the polar modes, α is 0.28, and with a mean phonon of 44 meV the length √(ħ/2mω) is 13.0 Å. The polaron is bound by 12.4 meV, and its mass is 0.49. By direction and band, the masses run from about 0.085 to 2.0 or more, so one mass stands for them only roughly.", "Each band within 0.12 eV of an edge is calculated out to 0.4 Å⁻¹ from it, and interpolated smoothly between the calculated directions. The conductivity mass is from the carriers' mean squared speed in those bands, by Boltzmann's weights. Their kT is set to two fifths of the phonons' energy, so that a parabolic band's current would be carried at that energy.", "For the coupling and the range of masses, a band is taken as a parabola in each direction, which understates α and the polaron's mass where it flattens further out. Where it doesn't reach the phonons' energy, the parabola is fitted where it comes nearest to that, and is rough. In the coupling, a split-off band counts by its Boltzmann factor at 300 K, or is left out if it's over 0.04 eV away and flat in some direction. A polaron's mass is the conductivity mass times the factor that Feynman's whole solution gives for the ellipsoid that best fits its band.", "The remaining notes are on the crystal's structure and ground state.", "Learned potentials relaxed some other structures of this formula and put them higher, and DFT didn't calculate them, so one may still be lower."]}, "run_times": {"this_property": ["r²SCAN DFPT Γ-point phonons, permittivity and Born charges with their ground state (8 atoms, 75 k-points, 1,440-point k-mesh for the field's response in a reduced basis): 3.7 min on 16 vCPUs (AMD EPYC).", "r²SCAN single point with band energies (8 atoms, 75 k-points, bands at 49 k-points): 11 s on 4 vCPUs (AMD EPYC).", "Together these used 60 vCPU-minutes."]}}